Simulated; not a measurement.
{"step": "Si3H8* → SiH3SiHSiH3* + H*", "covered_by": "CO*, 4 in the cell, or 3.4 a nm²", "face": "CoSi(100)", "about": "Part of a network of reactions for the thermal atomic layer deposition of CoSi on itself. The slab was cut from the crystal at rev-vdW-DF2's lattice (a = 4.419 Å), and is 7.5 Å thick, with its lowest 50% of atoms held and Co and Si outermost. In rev-vdW-DF2 it had the lowest surface energy, by only 1 to 3%, of 29 endings of 6 low-index faces that aren't polar, each in its smallest cell, at chemical potentials midway between those of the film's equilibria with its two neighbouring solids. In rev-vdW-DF2's tests of this slab with Cl, CO and an adatom, a finer k-mesh than the energies' moved an energy of adsorption by up to 0.008 eV (0.5%), a wider cell (where the site was the same) by 0.005 eV (0.3%), and more held layers by 0.01 eV (0.7%), where the percentages are of those energies' mean size. The clean slab has no moment in rev-vdW-DF2, but r²SCAN+rVV10 has a magnetic state that is 20 meV an atom lower, which isn't used.", "method": "Plane-wave PAW DFT in our DFT code. rev-vdW-DF2 made the structures and vibrations, from starts that learned potentials proposed, and r²SCAN+rVV10, optB88-vdW and RPBE are single points on those structures. optB88-vdW is close kin to rev-vdW-DF2, so their agreement shows little. RPBE has no dispersion, so it binds large fragments too weakly, to the slab and to each other. A star marks what is adsorbed. Energies are electronic, with no zero-point energy unless they say so. PET-MAD ran with D3 dispersion. The slab is Co48Si48, with its lowest 48 atoms held, in a cell of 1.17 nm² by 25 Å, with a dipole correction. Its k-mesh is 2×2 shifted for structures and 3×3 for energies, which are extrapolated from a Gaussian smearing of 0.2 eV. Each energy had a search for lower electronic states. rev-vdW-DF2's also tested for a magnet, and the other methods have spin only where it found one. In a bond or a structure the slab's atoms are marked (s) and the layer's (l), and z is from the slab's highest atom under the layer alone. Atoms count as bonded within 1.22 times the sum of their covalent radii plus 0.1 Å, and hollows of different stacking aren't told apart. Wavenumbers are with the slab held still, so by the reduced mass the stretch of a bond to one of its atoms is too low, by up to about half where that atom is much the lighter. The layer is held still too, so the stretch of a heavy atom's bond to one of its light atoms can be several times too low. The layer's copies are spectators, and whatever the equation names is added to them. Every structure has that same count, which stay whole on the slab but are arranged anew, and its energy is taken against the layer alone, as its own search arranged it, which needn't be the lowest way. What is added can squeeze the spectators into the rest of a small cell, which can cost more than on a wide face at this coverage. Only a metal atom that is added, bare or in a complex, may bond to spectators, and not if one of its ligands is their like. Any other bond to one counts as another species, and so as another step. Whether such a layer would form, or last at a process's temperature, isn't tested here. Each reactant and product is at its lowest found, in a cell of its own with the whole layer. But Si3H8* was sought by landing the free molecule, so a lower form may lie behind a barrier. A path may pass through such a form, and the values still count from the given one.", "the_layer_alone_in_rev-vdW-DF2": {"copies_by_their_bonds": {"C to 1 Co": 4}}, "search": "The learned potential PET-MAD began 18 scans and 40 guesses with the bonds half made, tried tops in 80 further arrangements of the spectators, and refined the lowest. DFT tried 2 of its lowest paths, and a lower one may exist. Moves between sites, of the spectators too, are taken to be faster than the step.", "known_errors": ["Against 15 barriers of small molecules on Ru, Rh, Ir and NiAl, derived from measurements (three are those of functionals that match molecular beams, one of them RPBE), the mean absolute error was 0.41 eV (46% of the mean size) in rev-vdW-DF2, 0.50 (55%) in r²SCAN+rVV10, 0.35 (39%) in optB88-vdW and 0.16 (18%) in RPBE. On average rev-vdW-DF2 put the 7 from the gas 0.56 eV (77%) too low, the 5 splittings on the surface 0.29 eV (31%) too low and the 3 recombinations 0.28 eV (22%) too high. In rev-vdW-DF2, 29 differences between them of over 0.2 eV (0.87 on average) were 58% off, and 86% had the right sign. So rev-vdW-DF2 missed our pass mark (0.2 eV and 25%, with differences under 50% off and 85% right in sign). RPBE met it. Trends between faces are barely tested. No measured case had a halogen, a precursor or a large ligand, or was on Mo or a silicide.", "That check is of clean faces. Among spectators only two values were checked, water's binding among O on Ru and CO's barrier to burning among O on Rh (with 0.44 of a layer, against the measured 0.5), and the mean absolute error was 0.18 eV (20% of the mean size) in rev-vdW-DF2, 0.33 (37%) in r²SCAN+rVV10, 0.18 (21%) in optB88-vdW and 0.27 (30%) in RPBE. These are too few for a pass.", "A lower arrangement may exist. A fragment that is no step's reactant has seldom had such a start.", "Of 161 random states and tops on covered faces, a search twice as long from another seed found one lower by over 0.1 eV for 29 (18%), by 1.12 eV at most, and only a higher one for 25. It found one for 1 of the 2 that had none.", "In 14 random cases with no spin in the narrower cells, VASP's r²SCAN+rVV10 gave the saddles' heights over their two ends within 0.008 eV of this program's on average (1.0% of their mean size), and 0.04 eV at worst."], "outcome": "The top is a saddle that was converged on DFT's forces, with a negative curvature along its mode. DFT relaxations from its two sides gave the structures before and after it. Those could stop at 0.05 eV/Å, so either may be a shelf and no true minimum.", "top_above_the_reactants_eV": {"covered": {"rev-vdW-DF2": 0.14, "r²SCAN+rVV10": 0.19, "optB88-vdW": 0.15, "RPBE": -0.06, "range": "0.25 eV, 185% of their mean size (0.05 eV without RPBE)"}, "clean": {"rev-vdW-DF2": 0.29, "r²SCAN+rVV10": 0.31, "optB88-vdW": 0.31, "RPBE": 0.31}}, "top_above_the_free_molecule_eV": {"covered": {"rev-vdW-DF2": -2.28, "r²SCAN+rVV10": -2.64, "optB88-vdW": -2.1, "RPBE": -1.0, "range": "1.64 eV, 82% of their mean size (0.54 eV without RPBE)", "signs": "agree"}, "clean": {"rev-vdW-DF2": -3.18, "r²SCAN+rVV10": -3.7, "optB88-vdW": -2.84, "RPBE": -1.79}}, "top_above_the_products_eV": {"covered": {"rev-vdW-DF2": 1.17, "r²SCAN+rVV10": 1.3, "optB88-vdW": 1.01, "RPBE": 0.85, "range": "0.45 eV, 42% of their mean size (0.29 eV without RPBE)"}, "clean": {"rev-vdW-DF2": 0.7, "r²SCAN+rVV10": 0.73, "optB88-vdW": 0.62, "RPBE": 0.69}}, "reaction_energy_eV": {"covered": {"rev-vdW-DF2": -1.03, "r²SCAN+rVV10": -1.11, "optB88-vdW": -0.86, "RPBE": -0.91, "range": "0.25 eV, 26% of their mean size (0.25 eV without RPBE)", "signs": "agree"}, "clean": {"rev-vdW-DF2": -0.41, "r²SCAN+rVV10": -0.42, "optB88-vdW": -0.3, "RPBE": -0.38}}, "rise_of_the_top_from_the_clean_face_eV": {"rev-vdW-DF2": 0.9, "r²SCAN+rVV10": 1.06, "optB88-vdW": 0.74, "RPBE": 0.79, "range": "0.32 eV, 37% of their mean size (0.32 eV without RPBE)", "signs": "agree"}, "entrance": "PET-MAD pressed the molecule through the layer onto the slab and lifted it off in several ways, and DFT relaxed only the highest point of the lowest one or two, with the height of its centre held and springs that keep its bonds from stretching far, which can raise it. A point whose layer then moved by over 0.8 Å is passed over, so the easiest way in may be lower. It lay 4.1 Å from the slab, and at -0.21 eV against the free molecule in rev-vdW-DF2. So no clear barrier over the gas was seen, but the potential may hide one further in.", "rates": {"about": "By transition-state theory, at kT/h over the highest in free energy of the top and the two sides, with no tunnelling, diffusion or count of equivalent paths. Where two fragments meet, a constant is per site, and is to be multiplied by both coverages. The adsorbate's atoms vibrate harmonically on a rigid slab, with imaginary modes and those under 50 cm⁻¹ raised to that, which understates the entropy of what is loosely bound. They leave out the layer's own vibrations and the entropy of its arrangements.", "°C": [200, 300, 400], "forward": {"rev-vdW-DF2_zero_point_change_to_the_top_eV": -0.04, "rev-vdW-DF2_prefactor_over_the_top_at_300_°C_per_s": "5.8e+13", "log10_rate_constant_per_s": {"rev-vdW-DF2": [12.6, 12.9, 13.1], "r²SCAN+rVV10": [12.1, 12.5, 12.7], "optB88-vdW": [12.5, 12.8, 13.0], "RPBE": [13.0, 13.1, 13.1], "range": [0.9, 0.6, 0.4], "range_without_RPBE": [0.5, 0.4, 0.4]}}, "backward": {"rev-vdW-DF2_zero_point_change_to_the_top_eV": -0.04, "rev-vdW-DF2_prefactor_over_the_top_at_300_°C_per_s": "2.8e+14", "log10_rate_constant_per_s": {"rev-vdW-DF2": [2.3, 4.5, 6.1], "r²SCAN+rVV10": [1.0, 3.4, 5.2], "optB88-vdW": [4.0, 5.9, 7.3], "RPBE": [3.9, 5.7, 7.0], "range": [3.0, 2.5, 2.1], "range_without_RPBE": [3.0, 2.5, 2.1]}}, "from_the_gas": {"about": "Of an ideal gas that is trapped at every collision, and then either leaves or takes this step, on 15 sites a nm². It assumes a free way to where the path begins, which may be a ready hole in the layer, so the real chance may be orders of magnitude lower.", "collisions_per_site_and_s_at_10_Pa": [8400.0, 7600.0, 7000.0], "log10_chance_per_collision_if_the_way_in_is_free": {"rev-vdW-DF2": [0.0, 0.0, 0.0], "r²SCAN+rVV10": [0.0, 0.0, 0.0], "optB88-vdW": [0.0, 0.0, 0.0], "RPBE": [0.0, 0.0, 0.0], "range": [0.0, 0.0, 0.0], "range_without_RPBE": [0.0, 0.0, 0.0]}}}, "in_rev-vdW-DF2": {"apart": {"Si3H8*": "Si to 1 Co; H to 1 Co (×2); Si to 1 Co and 1 Si; H to 1 Si", "H*": "H to 1 Co and 1 Si", "SiH3SiHSiH3*": "Si to 1 Co and 1 Si (×2); H to 1 Si; Si to 2 Co and 3 Si; H to 1 Co"}, "along_the_path": {"before": {"eV_against_the_top_on_the_structures_mesh": -0.13, "parting_Si5–H7_Å": 1.79, "bonded": "Si to 1 Co and 1 Si (×2); H to 1 Co (×2)"}, "top": {"eV_against_the_top_on_the_structures_mesh": 0.0, "parting_Si5–H7_Å": 2.41, "bonded": "Si to 1 Co and 1 Si (×2); H to 1 Co (×2)"}, "after": {"eV_against_the_top_on_the_structures_mesh": -0.02, "parting_Si5–H7_Å": 2.68, "bonded": "Si to 1 Co and 1 Si (×2); H to 1 Co; H to 2 Co"}}, "at_the_top": {"bonds_to_the_slab_Å": {"Si1–Co(s)": [2.34], "Si1–Si(s)": [2.49], "H4–Co(s)": [1.53], "Si5–Co(s)": [2.25], "Si5–Si(s)": [2.53], "H7–Co(s)": [1.54]}, "own_bonds_Å": {"Si1–H2": 1.49, "Si1–H3": 1.5, "Si1–H4": 1.76, "Si1–Si5": 2.59, "Si5–H6": 1.51, "Si5–Si8": 2.36, "Si8–H9": 1.49, "Si8–H10": 1.49, "Si8–H11": 1.49}, "bader_charge_e": 0.04, "bader_charges_e": {"Si1": 1.59, "Si5": 0.73, "Si8": 2.03}, "work_function_eV": {"the_layer_alone": 5.53, "with_it": 5.24}, "wavenumbers_cm-1": "409i 48 70 95 117 147 167 228 253 303 354 355 427 447 468 499 592 613 658 701 834 898 906 915 992 1727 1787 2062 2106 2140 2155 2169 2171", "to_the_nearest_spectators_Å": ["H2–C(l) 2.88", "H6–C(l) 3.39", "Si8–O(l) 3.49"], "structure_Å": "Si1 0.00 0.00 2.07; H2 -1.17 -0.71 2.67; H3 0.67 0.78 3.17; H4 -0.51 1.56 1.44; Si5 2.14 -1.45 1.96; H6 2.90 -0.22 2.39; H7 4.12 -2.05 0.73; Si8 2.03 -2.99 3.74; H9 0.72 -2.96 4.45; H10 2.28 -4.37 3.20; H11 3.13 -2.63 4.67; Si(s) 0.64 -1.13 -0.06; Co(s) -0.41 1.01 0.01; Co(s) 2.82 -2.13 -0.08; C(l) -3.53 -2.10 1.77; C(l) 5.96 1.11 1.75; O(l) -0.49 -5.27 2.92"}}, "notes": ["The clean face's top is no saddle.", "Where a top lies below the reactants or the products, the barrier is only the rise to the higher of those."], "doubts": ["Some of these results are doubtful; see the notes after them."], "notes_on_the_results": {"doubts": ["On PET-MAD 16 of 56 starts of Si3H8* broke up, so it may split where it reaches the slab, as most of those starts put it in a ready hole in the layer. Its state is only the lowest that stayed whole.", "In rev-vdW-DF2 2 of 4 starts of Si3H8* on the clean face didn't stay as they were. The lowest of those became SiH3SiH2SiH2* + H*, 0.19 eV above the given state, which may be short-lived.", "On PET-MAD 58 of 112 starts of Si3H8* on the clean face broke up, so it may split as it lands. Its state is only the lowest that stayed whole.", "In rev-vdW-DF2 the minimum just after the top is shallow, and lies about 1.15 eV above the products' own states. The way on from there wasn't followed, so the barrier may be too low."]}, "run_times": ["a search for a fragment's layers with the learned potential PET-MAD (132 atoms): 5,881 s on 16 vCPUs (AMD EPYC).", "anneals by molecular dynamics, and relaxations with a learned potential, and not DFT (104 atoms): 109 s on one shared H100.", "relaxations with a learned potential, and not DFT (104 atoms): 1 s on one shared H100.", "rev-vdW-DF2 relaxation of a slab in our DFT code, 4 runs (104 atoms): 105 to 282 s each on 16 vCPUs (AMD EPYC).", "rev-vdW-DF2 single point on a slab in our DFT code, with a search for lower electronic states, 3 runs (104 to 115 atoms): 33 to 728 s each on 16 vCPUs (AMD EPYC).", "a search for a fragment's poses with the learned potential PET-MAD (107 atoms): 1,563 s on 16 vCPUs (AMD EPYC).", "a search for a step's saddles with the learned potential PET-MAD, 2 runs (107 to 115 atoms): 1,077 to 2,029 s each on 16 vCPUs (AMD EPYC).", "a search for a fragment's poses among spectators with the learned potential PET-MAD (115 atoms): 1,615 s on 16 vCPUs (Intel Xeon).", "rev-vdW-DF2 search for a saddle and its ends in our DFT code, with the learned potential PET-MAD choosing the steps (115 atoms): 624 s on 16 vCPUs (AMD EPYC).", "r²SCAN+rVV10 single point on a slab in our DFT code, with a search for lower electronic states, 2 runs (104 to 115 atoms): 165 to 232 s each on 16 vCPUs (AMD EPYC).", "optB88-vdW single point on a slab in our DFT code, with a search for lower electronic states, 2 runs (104 to 115 atoms): 56 to 113 s each on 16 vCPUs (AMD EPYC).", "RPBE single point on a slab in our DFT code, with a search for lower electronic states, 2 runs (104 to 115 atoms): 42 to 71 s each on 16 vCPUs (AMD EPYC).", "rev-vdW-DF2 force constants of an adsorbate by finite differences in our DFT code, 2 runs (115 atoms): 478 to 585 s each on 16 vCPUs (AMD EPYC)."]}